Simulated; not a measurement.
{"formula": "YAgCl4", "space_group": "P2/m", "property": "Bader charges", "method": {"name": "r²SCAN+rVV10, with Bader's analysis of the density", "program": "our DFT code", "known_error": "In our tests on over 100 crystals, our DFT code's and VASP's mean charges of an element differed by 0.01 e in the median, and by about 0.3 e at most, in perchlorates, where our DFT code's match a calculation with all the electrons."}, "notes": ["A Bader charge is not an oxidation state: in a salt it's usually smaller, and in an alloy it also counts how the atoms share the space.", "Our own script averages the atoms' charges, and gives any maximum of the density on a bond between two like atoms of a non-metal or metalloid to those atoms.", "The remaining notes are on the crystal's structure and ground state.", "r²SCAN+rVV10 puts Cu's and Ag's filled d levels too high, so such a compound's gap is typically 1 to 2 eV too narrow, and can close."], "caution": "The crystal's structure or ground state is in some doubt; see the notes after the results.", "values": {"mean_charges_e": {"Ag": 0.61, "Y": 2.18, "Cl": -0.7}, "mean_basin_volumes_Å3": {"Ag": 19.8, "Y": 13.9, "Cl": 30.8}}, "structure": {"cell": {"a": 5.88, "b": 3.981, "c": 6.778, "beta": 94.29}, "sites": [["Ag", "1a", 0, 0, 0], ["Y", "1f", 0, 0.5, 0.5], ["Cl", "2m", 0.2591, 0, 0.6547], ["Cl", "2n", 0.2377, 0.5, 0.1898]], "relaxed_in": "r²SCAN+rVV10", "starting_structure": "a calculated one from the Alexandria database"}, "ground_state": {"method": "r²SCAN+rVV10", "program": "our DFT code", "energy_above_hull_meV_per_atom": 49, "magnetic_order": "none"}, "notes_on_the_results": {"notes": ["The remaining notes are on the crystal's structure and ground state.", "Started from a learned potential's guess instead, DFT relaxes the crystal into another form, with space group P2/m and 26.25 Å³ per atom, which is 3 meV per atom lower."]}, "run_times": {"this_property": ["Our DFT code, r²SCAN+rVV10 single point with Bader charges (6 atoms, 240 k-points): 15 s on 4 vCPUs (Intel Xeon)."]}}